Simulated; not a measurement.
{"formula": "MgZrN2", "space_group": "R-3m", "property": "elastic stiffness", "method": {"name": "r²SCAN, from the stresses under strains of about 1% with the atoms relaxed, at 0 K", "program": "dft", "known_error": "In our tests of r²SCAN on semiconductors and insulators without moments, the bulk modulus was typically 6% from the measured one (167 crystals), and the shear modulus 4%, mostly too high (57)."}, "notes": ["The constants are the independent ones, in Voigt's notation, with x along a and y in the plane of a and b.", "The first three moduli are a polycrystal's, as Hill's means of Reuss's and Voigt's bounds, and they give the sound speeds and the Debye temperature. The hydrostatic bulk modulus is a single crystal's, in the limit of zero pressure. The minimum conductivity is Cahill's estimate of what vibrations alone would carry in the same solid fully disordered, at high temperature, and isn't the crystal's.", "An elastically stable crystal can still have unstable vibrations.", "The remaining notes are on the crystal's structure and ground state.", "The gap in r²SCAN is typically 20 to 30% too narrow, by our tests."], "caution": "The crystal's structure or ground state is in some doubt; see the notes after the results.", "values": {"bulk_modulus_GPa": 190, "shear_modulus_GPa": 134, "young_modulus_GPa": 325, "poisson_ratio": 0.21, "elastically_stable": true, "elastic_constants_GPa": {"C11": 448, "C12": 101, "C13": 66.4, "C33": 361, "C44": 99.9, "C14": -35.2}, "density_g_per_cm3": 5.2, "hydrostatic_bulk_modulus_GPa": 188, "bulk_modulus_bounds_GPa": [188, 192], "shear_modulus_bounds_GPa": [125, 143], "universal_anisotropy_index": 0.74, "bulk_over_shear_modulus": 1.42, "young_moduli_along_x_y_z_GPa": [399, 399, 345], "linear_compressibilities_along_x_y_z_per_TPa": [1.56, 1.56, 2.2], "longitudinal_sound_speed_km_per_s": 8.42, "transverse_sound_speed_km_per_s": 5.07, "mean_sound_speed_km_per_s": 5.61, "debye_temperature_K": 741, "minimum_lattice_thermal_conductivity_W_per_m_K": 2.0}, "structure": {"cell": {"a": 3.214, "c": 15.383}, "sites": [["Mg", "3a", 0, 0, 0], ["Zr", "3b", 0, 0, 0.5], ["N", "6c", 0, 0, 0.2461]], "relaxed_in": "r²SCAN", "starting_structure": "a calculated one from the Alexandria database"}, "ground_state": {"method": "r²SCAN", "program": "dft", "energy_above_hull_meV_per_atom": 11, "magnetic_order": "none"}, "notes_on_the_results": {"notes": ["The remaining notes are on the crystal's structure and ground state.", "The crystal lies 11 meV per atom above another structure of this formula, one from the Materials Project in space group I4_1/amd."]}, "run_times": {"this_property": ["r²SCAN relaxation in a fixed cell for the elastic constants, 4 runs (4 atoms, 500 k-points, 3 steps): 11 to 17 s each on 4 vCPUs (AMD EPYC), summing to 50 s."]}}